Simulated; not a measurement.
{"formula": "TlPt2Se3", "space_group": "P-3m1", "property": "point defect", "of": {"defect": "interstitial H"}, "method": {"name": "HSE06 supercell at one k-point, with the atoms held where r²SCAN left them after a search in PBEsol, and corrected for its size", "program": "VASP 6.6.1, with our DFT code for the band gap and the permittivities, and pydefect 0.10.1 for the correction", "known_error": "Hydrogen's levels were 0.09 eV from measured ones on average in eight semiconductors."}, "notes": ["Charges from +1 to −1 were calculated, in a supercell of 48 atoms whose images lie 9.6 Å apart. There, at one mean-value k-point, away from Γ, VASP relaxed twelve defect structures with PBEsol, and then, with r²SCAN, the best at each charge that the defect held. A relaxation stops, often at its first step in the second functional, once it is predicted to gain under 4 meV more in the first or 8 meV in the second, and that gain is counted. One that runs out of steps may have up to 50 meV left. The size correction (after Kumagai and Oba) uses a static permittivity of 18 to 20 by axis.", "Only its likeliest places were calculated, so a lower one may have been missed. Only the nearest neighbours are listed, so longer bonds may be left out."], "caution": "Some of these results are doubtful; see the notes after them.", "values": {"host_band_gap_eV": 0.99}, "structure": {"cell": {"a": 7.465, "c": 6.019}, "sites": [["Tl", "2d", "1/3", "2/3", 0.3448], ["Pt", "1a", 0, 0, 0], ["Pt", "3e", 0.5, 0, 0], ["Se", "6i", 0.1695, 0.8305, 0.7916]], "relaxed_in": "r²SCAN", "starting_structure": "a calculated one from the Materials Project"}, "ground_state": {"method": "r²SCAN", "program": "our DFT code", "energy_above_hull_meV_per_atom": 0, "magnetic_order": "none"}, "notes_on_the_results": {"notes": ["VASP then ran HSE06 on three of the defect's structures and on the perfect cell, with the atoms held. Those are the states that were stable in r²SCAN or might become so, and the hybrid hasn't tested any other charge. The valence-band top is the perfect cell's highest level, moved by r²SCAN's step from its k-point to the true top, and the gap of 1.0 eV is HSE06's by our DFT code. These values leave out spin–orbit coupling, which narrows the ground state's gap by 0.03 eV.", "A charge of −1 isn't counted, since its last carriers may belong to the host, and stay near the defect only in so small a cell. But it may be a real state of the defect.", "As the Fermi level rises through the gap, the defect's charge seems to go from +1 to −1. (+1/−1) isn't settled, and came out 0.93 eV above the valence-band top and 0.06 eV below the conduction-band bottom. It takes more than one electron at once, but there the charge 0 lies 0.04 eV higher, so near that a negative U isn't shown.", "Counting from the valence-band top, the study from r²SCAN's energies, in the same gap, has (+1/0) at 0.65 eV.", "At a charge of +1, it has 1 Se at 1.48 Å. At a charge of −1, it has 1 Pt at 1.64 Å and 1 Tl at 1.95 Å.", "The remaining notes are on the crystal's structure and ground state.", "Without spin–orbit coupling, a narrow gap in r²SCAN of a compound of Sb, Te, Hg or Tl can be too wide as well as too narrow."]}, "run_times": {"this_property": ["Our DFT code, r²SCAN single point, 2 runs (12 atoms): 5 s (36 k-points) and 16 s (150 k-points) on 4 vCPUs.", "Our DFT code, HSE06 single point with band energies (12 atoms, 80 k-points, bands at 7 k-points): 3.2 min on 16 vCPUs (AMD EPYC).", "Our DFT code, HSE06 single point (12 atoms, 80 k-points): 78 s on 16 vCPUs (AMD EPYC).", "Our DFT code, r²SCAN single point with band energies (12 atoms, 80 k-points, bands at 4 k-points): 11 s on 4 vCPUs (AMD EPYC).", "Our DFT code, r²SCAN DFPT Γ-point phonons, permittivity and Born charges with their ground state (12 atoms, 5×5×5 k-mesh, 175-point k-mesh for the density and further k-points of its own for the field's response): 99 s on 16 vCPUs (AMD EPYC).", "pydefect, finite-size charge corrections, 14 runs: 2 to 3 s each on 4 vCPUs, summing to 34 s.", "Its runs, timed or not, include those on the perfect crystal, and the semilocal search for the defect's structures."]}}